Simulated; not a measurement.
{"formula": "Sr3Pd4In4", "space_group": "I-43m", "property": "plasma frequency and Fermi velocity", "method": {"name": "r²SCAN", "program": "The DFT code and BoltzTraP2 26.3.1", "known_error": "In our tests on 28 metals, its plasma frequencies missed the measured ones by 13% in the median and were mostly too high, most of all in the magnets Fe and FeSn, at 1.7 and 2.6 times the measured."}, "notes": ["BoltzTraP2 interpolated the bands from 511 irreducible k-points. The sums over the Fermi surface are at 300 K, without spin–orbit coupling. The plasma frequency is Drude's, unscreened. All electrons are taken to have one mean free path λ, which isn't calculated. Correlations that make electrons heavier are left out."], "values": {"plasma_frequency_eV": 2.79, "rms_fermi_velocity_1e5_m_per_s": 5.37, "resistivity_times_mean_free_path_1e-16_ohm_m2": 35.6}, "structure": {"cell": {"a": 8.245}, "sites": [["Sr", "6b", 0, 0.5, 0.5], ["Pd", "8c", 0.1249, 0.1249, 0.1249], ["In", "8c", 0.3066, 0.3066, 0.3066]], "relaxed_in": "r²SCAN", "starting_structure": "a calculated one from the Alexandria database"}, "ground_state": {"method": "r²SCAN", "program": "dft", "energy_above_hull_meV_per_atom": 55, "magnetic_order": "none"}, "notes_on_the_results": {"notes": ["On their own k-mesh, these sums have 0.26 states per eV and atom at the Fermi level.", "The remaining notes are on the crystal's structure and ground state.", "Another structure of this formula, one from Alexandria in space group Immm, lies 42 meV per atom below the crystal."]}, "run_times": {"this_property": ["r²SCAN single point with band energies, 2 runs (11 atoms, 6×6×6 k-mesh): 33 s (bands at 20 k-points) and 52 s (bands at 35 k-points) on 4 vCPUs (Intel Xeon).", "r²SCAN single point with band energies, 7 runs (11 atoms, 6×6×6 k-mesh): from 19 s (bands at 84 k-points) to 89 s (bands at 320 k-points) on 16 vCPUs (Intel Xeon), summing to 6.4 min.", "BoltzTraP2, band interpolation and Boltzmann transport, 5 runs (11 atoms, 7 bands): from 3 s (20 irreducible k-points) to 6 s (511 irreducible k-points) on 4 vCPUs (Intel Xeon), summing to 21 s.", "Together these used 1.8 vCPU-hours."]}}